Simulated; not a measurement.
{"formula": "CaAg3Al3", "space_group": "P2_1/m", "property": "optical response and colour of a metal", "method": {"name": "r²SCAN", "program": "dft", "known_error": "In our tests on 21 metals, its reflectance near 633 nm missed the measured one by 4 percentage points in the median, but by 19 to 28 in copper, TiN and AuAl₂, and in an earlier test by 38 in VN."}, "notes": ["The spectrum is that of independent particles, without local fields or spin–orbit coupling. The free electrons' damping isn't calculated, but taken as 0.1 eV. The transitions between bands are smeared by 0.1 eV, and their lifetimes, which would smooth peaks and dips, are left out.", "A reflectance is a flat surface's at normal incidence, and the colour is that of its mirror reflection in daylight. They and ε are means over polarisations. The film is free-standing and has that mean ε, and the sunlight is AM1.5G. The sphere is far smaller than the wavelength, and a value for a range is a mean over photon energy.", "r²SCAN puts the filled d bands of Ag too high, so any transitions from them begin too low, in a true metal by some tenths of an eV.", "The lowest plasmon is taken as the first energy at which ε₁ rises through zero with an ε₂ under 2, or under 5 if that zero is sharp. The strongest peak of energy loss can lie far higher. Over 8 eV ε₁ often grazes zero, so the plasmon can be many eV wide, and another zero could have counted. Its energy hasn't been tested against measurement."], "values": {"unscreened_plasma_energy_of_free_electrons_eV": 5.05, "least_unscreened_plasma_energy_over_polarisations_eV": 4.37, "polarisation_of_plasmon_and_onset": "in the direction in which the crystal conducts best", "lowest_plasmon_eV": 11.8, "interband_onset_eV": null, "reflectance_percent": {"450 nm": 68, "550 nm": 67, "633 nm": 64, "650 nm": 63}, "permittivity_at_633_nm": {"ε1": -6.4, "ε2": 28}, "interband_ε2": {"0.5 eV": 83, "0.75 eV": 38, "1 eV": 25, "1.25 eV": 20, "1.5 eV": 23, "2 eV": 28, "3 eV": 12, "5 eV": 3.7}, "plasmonic_quality_−ε1/ε2_at_633_nm": 0.23, "colour_CIELAB": {"L*": 85, "a*": -2, "b*": -1, "C*": 2}, "sunlight_absorbed_by_an_opaque_piece_percent": 32, "daylight_through_a_10_nm_film_percent": 16, "width_of_hyperbolic_range_eV": 0.0, "absorption_of_a_small_sphere_in_water_um2_per_um3": {"400 to 700 nm": 12, "700 to 1350 nm": 5.2}, "mean_interband_ε2_from_800_to_2500_nm": 32}, "structure": {"cell": {"a": 6.344, "b": 4.467, "c": 9.548, "beta": 102.49}, "sites": [["Ca", "2e", 0.1259, 0.25, 0.2743], ["Ag", "2e", 0.0829, 0.25, 0.5897], ["Ag", "2e", 0.6292, 0.25, 0.4544], ["Ag", "2e", 0.7908, 0.25, 0.9492], ["Al", "2e", 0.195, 0.25, 0.8933], ["Al", "2e", 0.4926, 0.25, 0.7009], ["Al", "2e", 0.5405, 0.25, 0.139]], "relaxed_in": "r²SCAN", "starting_structure": "a calculated one from the Alexandria database"}, "ground_state": {"method": "r²SCAN", "program": "dft", "energy_above_hull_meV_per_atom": 85, "magnetic_order": "none"}, "notes_on_the_results": {"notes": ["The free electrons' plasma energy is 5.05 eV (5.8 along b, 4.8 at 28° from a and 4.4 at 41° from c). The plasmon is given for light polarised in the direction in which the crystal conducts best. With the transitions between bands, the lowest plasmon lies at 11.80 eV, where that polarisation's ε₁ rises through zero and ε₂, with the free electrons' part, is 0.84.", "Up to 8 eV, the mean ε₂ of the transitions between bands has a local peak of 30 at 1.8 eV. For light polarised in the direction in which the crystal conducts best, the ε₂ of the transitions between bands is already over 1 at 0.3 eV, the lowest energy that is looked at, so no onset is given. A clear window, in which it stays under 1 just above the plasmon, is looked for only where the plasmon lies under 5 eV.", "At 633 nm, depending on the polarisation, the reflectance runs from 61 to 67%, a contrast of 5 points by the unrounded values.", "The absorption of a small sphere of it in water has no strong, clear peak between 0.5 and 5 eV, but rises to 140 μm² per μm³ by 5 eV. The sphere's plasmon needs ε₁ near −3.5 and a small ε₂.", "From 1.27 eV to 1.87 eV, ε₁ is negative for one polarisation and positive for another. But to count as hyperbolic it has to be larger in size than ε₂ in both, and no such range is 0.05 eV wide. Within that stretch it comes nearest at 1.52 eV, where ε is −8.5 + 24i along b and 6.7 + 26i at 26° from c."]}, "run_times": {"this_property": ["r²SCAN single point with independent-particle optics (14 atoms, 252 k-points, 126-point k-mesh for the optics, 165 bands, k·p interpolation between the k-points): 54 s on 16 vCPUs (Intel Xeon)."]}}